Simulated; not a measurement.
{"formula": "Cu2ZrTe3", "space_group": "C2/m", "property": "electric field gradients and quadrupole couplings", "method": {"name": "r²SCAN+rVV10", "program": "dft", "known_error": "In our tests on 74 crystals, 83 quadrupole couplings of various elements lay typically 10% from the measured ones, and within 25% four times in five, though small ones can be far off."}, "notes": ["The gradients are for atoms at rest. Vzz is the tensor's principal value of largest size. A coupling is the size of eQVzz/h, for the isotope's tabulated quadrupole moment Q (Stone, IAEA, INDC(NDS)-0833, 2021). A site's number counts its element's sites in the structure's order.", "Spin–orbit coupling is left out, which can move the gradients at and beside Te. In our tests it moved some heavy elements' by next to nothing, and Bi's in Bi₂Se₃ by over half.", "The remaining notes are on the crystal's structure and ground state.", "r²SCAN+rVV10 puts Cu's and Ag's filled d levels too high, so such a compound's gap is typically 0.6 to 1.1 eV too narrow, and can close."], "caution": "Some of these results are doubtful; see the notes after them.", "values": {"sites": {"Cu1": {"Vzz_1e21_V_per_m2": 3.17, "asymmetry": 0.45, "Vzz_axis": "at 30° to its shortest bond (to Te)", "isotope": "63Cu", "quadrupole_coupling_size_MHz": 16.9, "highest_NQR_line_MHz": 8.71}, "Cu2": {"Vzz_1e21_V_per_m2": 2.66, "asymmetry": 0.94, "Vzz_axis": "at 28° to its shortest bond (to Te)", "isotope": "63Cu", "quadrupole_coupling_size_MHz": 14.2, "highest_NQR_line_MHz": 8.06}, "Zr": {"Vzz_1e21_V_per_m2": -4.81, "asymmetry": 0.1, "isotope": "91Zr", "quadrupole_coupling_size_MHz": 20.5, "highest_NQR_line_MHz": 6.13}, "Te1": {"Vzz_1e21_V_per_m2": 16.9, "asymmetry": 0.67}, "Te2": {"Vzz_1e21_V_per_m2": -14.3, "asymmetry": 0.23}, "Te3": {"Vzz_1e21_V_per_m2": -23.0, "asymmetry": 0.32}}}, "structure": {"cell": {"a": 20.375, "b": 4.062, "c": 7.289, "beta": 98.83}, "sites": [["Cu", "4i", 0.0487, 0, 0.1482], ["Cu", "4i", 0.2857, 0, 0.576], ["Zr", "4i", 0.3539, 0, 0.9493], ["Te", "4i", 0.079, 0, 0.8171], ["Te", "4i", 0.2499, 0, 0.2204], ["Te", "4i", 0.4154, 0, 0.6372]], "relaxed_in": "r²SCAN+rVV10", "starting_structure": "a calculated one from the Materials Project"}, "ground_state": {"method": "r²SCAN+rVV10", "program": "dft", "energy_above_hull_meV_per_atom": 0, "magnetic_order": "none"}, "notes_on_the_results": {"notes": ["By Löwdin's projections, Cu1's d orbitals hold 9.76 electrons, and dxy + dx²−y² − (dxz + dyz)/2 − dz² is +0.06, with z along the axis of Vzz; Cu2's d orbitals hold 9.81 electrons, and dxy + dx²−y² − (dxz + dyz)/2 − dz² is +0.06, with z along the axis of Vzz. These counts move charge from anions to cations, so they compare only between sites with like neighbours, and to about 0.03 electron. A positive imbalance makes Vzz more positive, but uneven p orbitals, which aren't counted, often outweigh it.", "At Zr, Te1, Te2 and Te3, a coarser mesh of k-points may change the gradient by up to a quarter, or by 0.04 × 10²¹ V/m² where it is small.", "Where the asymmetry is near 1, Vzz's sign and axis say little."]}, "run_times": {"this_property": ["r²SCAN+rVV10 single point with electric field gradients, 2 runs (12 atoms): 26 s (360 k-points) and 36 s (756 k-points) on 16 vCPUs (AMD EPYC).", "r²SCAN+rVV10 single point (12 atoms, 360 k-points): 35 s on 16 vCPUs (AMD EPYC).", "Together these used 26 vCPU-minutes."]}}